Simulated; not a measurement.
{"formula": "Mg2Pd5Sn", "space_group": "Pbam", "property": "plasma frequency and Fermi velocity", "method": {"name": "r²SCAN", "program": "The DFT code and BoltzTraP2 26.3.1", "known_error": "In our tests on 28 metals, its plasma frequencies missed the measured ones by 13% in the median and were mostly too high, most of all in the magnets Fe and FeSn, at 1.7 and 2.6 times the measured."}, "notes": ["BoltzTraP2 interpolated the bands from 972 irreducible k-points. The sums over the Fermi surface are at 300 K, without spin–orbit coupling. The plasma frequency is Drude's, unscreened. All electrons are taken to have one mean free path λ, which isn't calculated. Correlations that make electrons heavier are left out."], "values": {"plasma_frequency_eV": 3.66, "rms_fermi_velocity_1e5_m_per_s": 6.53, "resistivity_times_mean_free_path_1e-16_ohm_m2": 26.1, "lowest_plasma_frequency_eV": 3.62, "highest_plasma_frequency_eV": 3.68, "resistivity_times_mean_free_path_along_best_axis_1e-16_ohm_m2": 24.4, "resistivity_times_mean_free_path_along_worst_axis_1e-16_ohm_m2": 29.8}, "structure": {"cell": {"a": 5.553, "b": 10.952, "c": 4.158}, "sites": [["Mg", "4g", 0.1819, 0.1414, 0], ["Pd", "2b", 0, 0, 0.5], ["Pd", "4g", 0.2028, 0.3868, 0], ["Pd", "4h", 0.0632, 0.745, 0.5], ["Sn", "2d", 0, 0.5, 0.5]], "relaxed_in": "r²SCAN", "starting_structure": "a calculated one from the Alexandria database"}, "ground_state": {"method": "r²SCAN", "program": "dft", "energy_above_hull_meV_per_atom": 0, "magnetic_order": "none"}, "notes_on_the_results": {"notes": ["The plasma frequency is 3.68 eV along a, 3.68 along b and 3.62 along c, with a root mean square of 3.66. On their own k-mesh, these sums have 0.19 states per eV and atom at the Fermi level.", "The resistivity times λ is 24.4 × 10⁻¹⁶ Ω m² along c, 24.9 along a and 29.8 along b, with a harmonic mean of 26.1."]}, "run_times": {"this_property": ["r²SCAN single point with band energies, 8 runs (16 atoms, 180 k-points): from 12 s (bands at 64 k-points) to 41 s (bands at 320 k-points) on 16 vCPUs (AMD EPYC), summing to 3.6 min.", "BoltzTraP2, band interpolation and Boltzmann transport, 4 runs (16 atoms, 6 bands): from 6 s (64 irreducible k-points) to 11 s (972 irreducible k-points) on 4 vCPUs (AMD EPYC), summing to 31 s.", "Together these used 59 vCPU-minutes."]}}